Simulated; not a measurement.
{"material": "amorphous Sn₅₄Zn₂₃Zr₁₄W₉ oxide", "nominal_atomic_percent": {"O": 65.03, "Sn": 18.88, "W": 3.15, "Zn": 8.04, "Zr": 4.9}, "how_its_cells_were_made": "The learned potential PET-MAD-S 1.6 cooled 6 melts of about 100 atoms (starting temperature 3400 to 3800 K) at 74 to 84 K/ps, with its pressure corrected to DFT's, to 45% of their starting temperature, and then to 300 K in a few ps. VASP, in r²SCAN+rVV10 without spin, then relaxed each glass's atoms and volume at 0 K. Springs kept the hot anions from pairing. So fast a quench leaves more disorder than a real glass has, and the composition may really crystallise or unmix.", "cell": "Number 4 of 6. One cell's values scatter about the glass's.", "atoms_in_the_cell": {"O": 65, "Sn": 19, "W": 3, "Zn": 8, "Zr": 5}, "structure": {"method": "A learned potential's quench, last relaxed in r²SCAN+rVV10 by our DFT code.", "cubic_cell_side_angstrom": 10.849, "positions_angstrom": {"O": [[10.28, 8.25, 1.06], [5.72, 4.84, 7.98], [0.4, 4.94, 9.79], [4.08, 9.98, 10.42], [8.68, 10.08, 9.42], [9.37, 0.2, 2.21], [0.12, 8.14, 9.28], [9.91, 0.72, 7.33], [3.33, 4.27, 4.81], [6.78, 3.53, 10.69], [1.39, 7.24, 5.93], [0.63, 4.88, 4.05], [9.29, 8.76, 7.3], [8.83, 3.7, 3.41], [5.13, 8.19, 1.36], [8.06, 6.33, 3.08], [0.14, 7.59, 3.61], [6.47, 5.84, 0.78], [7.85, 9.19, 2.2], [4.03, 10.08, 2.64], [3.75, 4.39, 10.24], [4.9, 2.11, 1.57], [5.98, 4.38, 2.92], [0.73, 9.62, 6.73], [8.69, 2.51, 1.08], [8.12, 7.96, 10.72], [8.85, 6.31, 8.78], [1.37, 9.74, 2.15], [6.15, 9.46, 8.85], [4.37, 2.35, 7.03], [2.2, 8.24, 0.34], [5.85, 2.98, 5.04], [5.33, 6.0, 5.7], [2.97, 3.73, 1.96], [7.12, 0.82, 6.38], [2.79, 7.34, 2.86], [3.99, 10.75, 6.77], [0.92, 6.21, 1.31], [9.16, 6.41, 5.6], [2.4, 1.01, 1.07], [1.98, 2.63, 9.3], [1.89, 10.57, 8.81], [9.17, 1.33, 4.54], [3.83, 1.52, 4.1], [5.79, 7.32, 3.45], [6.75, 1.29, 9.05], [10.85, 10.63, 10.58], [9.62, 2.66, 9.04], [0.33, 4.51, 6.99], [4.1, 8.59, 4.9], [6.79, 7.46, 7.17], [0.78, 1.56, 3.67], [8.33, 3.47, 6.76], [3.52, 8.07, 7.77], [1.94, 10.37, 4.78], [0.38, 3.08, 1.39], [3.1, 5.2, 7.29], [7.5, 8.81, 4.94], [4.29, 1.42, 9.62], [9.99, 9.75, 4.71], [1.47, 1.7, 6.69], [5.15, 6.85, 9.57], [6.61, 10.74, 0.51], [6.4, 0.39, 3.86], [9.17, 5.2, 0.69]], "Sn": [[1.69, 5.22, 5.71], [7.06, 7.46, 1.65], [3.38, 2.61, 0.27], [8.23, 10.36, 3.91], [8.21, 1.74, 7.79], [4.43, 3.3, 3.26], [7.9, 8.21, 8.65], [2.38, 0.46, 3.08], [9.03, 9.89, 0.59], [4.72, 4.15, 6.33], [2.95, 1.31, 8.02], [5.66, 4.94, 10.0], [10.59, 9.98, 8.55], [5.3, 1.03, 5.6], [1.98, 10.2, 10.82], [4.95, 6.78, 7.58], [9.93, 2.1, 2.67], [10.38, 8.08, 5.74], [10.01, 3.55, 10.74]], "W": [[4.27, 8.3, 3.1], [0.94, 7.88, 2.05], [5.69, 0.03, 9.84]], "Zn": [[4.02, 7.99, 10.57], [9.69, 5.51, 3.78], [2.17, 4.65, 8.99], [7.88, 2.88, 4.96], [1.33, 4.56, 2.31], [5.6, 0.43, 2.12], [0.35, 2.79, 7.89], [9.29, 5.12, 7.28]], "Zr": [[7.13, 6.97, 5.04], [7.5, 4.22, 1.65], [2.71, 9.14, 6.36], [10.21, 6.67, 10.31], [0.22, 0.55, 5.48]]}}, "density": {"method": "The volume that VASP's r²SCAN+rVV10 gave after the learned potential's quench.", "known_error": "It was 4% from the measured density (root mean square) in 45 oxide glasses and dense films.", "g_per_cm3": 6.28}, "thermal_conductivity": {"method": "Calculated by the harmonic theory of Allen and Feldman, in r²SCAN+rVV10 without spin, by our plane-wave PAW DFT code. That relaxed the cell's atoms again at its volume, to 0.003 eV/Å, and found its force constants by perturbation theory, at 500 eV and Γ. They were interpolated to 4×4×4 wavevectors, with the long-ranged forces of the Born charges. A mode's diffusivity sums its couplings to the others by the heat flux, and we gave that sum's delta function a Gaussian's standard deviation of 1.1 meV, which is four spacings of the lower half of the modes. The modes have Bose–Einstein statistics, and the structure is frozen at every temperature. Anharmonicity, the long free paths of sound waves, any electrons' heat and a film's interfaces are left out.", "known_error": "It usually reads low, and it failed its check on films. For about 55 bulk oxide glasses at room temperature, it gave a median 0.8 of the measured value, and 0.65 to 1.1 for eight in ten. About a quarter of those were measured as diffusivities, which we multiplied by our own heat capacities. For 19 oxide and nitride films the median was 0.8 too, but that range was 0.5 to 1.6, and it predicted the changes between one laboratory's films no better than assuming none. In–Zn and In–Ga–Zn oxides read 0.45 to 0.75, and no oxide of Hf or Zr could be checked. Other temperatures are nearly unchecked, and the cold values can be much lower still, as Si₃N₄'s was at 100 K.", "at_300_k_w_per_m_k": 0.779, "along_x_y_and_z_at_300_k_w_per_m_k": [0.768, 0.7, 0.869], "by_temperature_w_per_m_k": {"100 K": 0.417, "150 K": 0.56, "200 K": 0.66, "250 K": 0.73, "300 K": 0.779, "400 K": 0.84, "500 K": 0.874, "600 K": 0.894}}, "dielectric_response": {"method": "Perturbation theory in r²SCAN+rVV10 by our DFT code, on a shifted 2×2×2 mesh, with the ions' part from the harmonic modes at Γ. One soft mode can dominate that part in a cell.", "known_error": "These weren't themselves checked against measurements. In 356 oxide cells both constants were a median 2% above those of a method in VASP, whose static constant erred by about 25% against measured oxides. That one was 1.6 to 1.8 times too high for five of nine films with much La or Zr, and only 0.4 to 0.6 of the four highest measured constants, those of Nb₂O₅, SrTa₂O₆, LaLuO₃ and a bismuth borate.", "electronic_dielectric_constant": 4.28, "static_dielectric_constant": 15.0, "mean_born_charges_e": {"O": -2.16, "Sn": 4.19, "W": 5.83, "Zn": 2.26, "Zr": 5.01}}, "run_times": ["r²SCAN+rVV10 relaxation, perturbation theory with a field and Allen–Feldman sums in our DFT code (100 atoms): 586 s on 16 vCPUs (AMD EPYC)."]}